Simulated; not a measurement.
{"material": "amorphous Zr₀.₆Ta₀.₄O₂.₂ on 4H-SiC", "family": "amorphous insulators on GaN and silicon carbide", "design": {"channel": "4H-SiC", "host": "Zr", "guest": "Ta", "share": 0.4, "nitrogen": 0}, "what": "one periodic stack of amorphous Zr₀.₆Ta₀.₄O₂.₂ and 4H-SiC(0001), with two interfaces", "formula": "Ta12Zr18C120H24O78Si120", "method": "Quenched from the melt with the learned potential PET-MAD, and partly relaxed in r²SCAN with the channel's inner planes held. The barriers use this stack's line-up, HSE06 edges for the channel, and dielectric-dependent PBE0 edges for the vibrating glass. The channel is two mirrored halves, whose backs are capped with hydrogen and face each other across a gap.", "check_against_measurements": {"summary": "Barriers for holes were compared with 18 photoemission values from three groups, mostly of simple oxides on GaN. A change of insulator within one group's values was 0.63 eV off, against 1.03 eV for predicting no change, but among the metal oxides alone it was hardly better than predicting no change. Barriers for electrons failed the same check (1.6 eV off, no better than no change), and oxynitrides, the interface's own dipole and the other properties are unchecked.", "properties": {"barrier for holes": {"bar": "missed, with an error in a change of 0.63 eV, where 0.5 was allowed and predicting no change gives 1.03", "least_change_taken_as_resolved": "0.65 eV"}}, "failed": {"barrier for electrons": "an error in a change of 1.63 eV, against a bar of 0.50 and 1.60 for predicting no change"}}, "known_limit": "Against 12 measured cases on GaN and SiC, ten of this method's conduction edges were within about 0.8 eV, as often high as low. MgO's was about 3 eV too low, and that of an oxide of Al and Ti 1.5 eV too high. So a change in the barrier for electrons between insulators was no better than predicting none.", "caveats": ["By our own rule, a cell is partly crystallised if its cations' strongest Bragg peak is over half a perfect crystal's. Glassy ones have 0.15 to 0.4 of it, and some lie between.", "The hybrid's gaps of these glasses can miss those of real films by about 2 eV either way. Silica's is 9.9 eV against a measured 8.9 (Afanas'ev and Stesmans, 2000), and MgO's barriers on GaN are 2.3 eV for holes and 0.1 for electrons, against a measured 1.2 and 2.8 (Supardan and colleagues, 2019)."], "quench_ps": 13.8, "partly_crystallised": false, "strongest_bragg_peak_of_the_cations": 0.423, "barriers_ev": {"electrons": 0.563, "holes": 1.787}, "r2scan_gap_at_one_k_point_ev": 2.283, "largest_force_left_ev_angstrom": 0.102, "structure_from_learned_potential": {"lattice_angstrom": [[9.228, 5.328, 0.0], [-9.228, 5.328, 0.0], [0.0, 0.0, 45.028]], "sites_fractional": [["Si", 0.0003, 0.5015, 0.6109], ["Si", 0.1665, 0.8364, 0.6084], ["Si", 0.9983, 0.0025, 0.6096], ["Si", 0.1608, 0.3331, 0.6089], ["Si", 0.3279, 0.6617, 0.6111], ["Si", 0.3354, 0.1739, 0.609], ["Si", 0.4995, 0.5021, 0.6091], ["Si", 0.6681, 0.8341, 0.6099], ["Si", 0.4997, 0.0051, 0.6085], ["Si", 0.6651, 0.3366, 0.608], ["Si", 0.8351, 0.6688, 0.6088], ["Si", 0.8299, 0.1688, 0.6079], ["C", 0.1658, 0.6673, 0.5958], ["C", 0.3333, 0.0043, 0.5947], ["C", 0.1656, 0.1688, 0.5955], ["C", 0.3305, 0.4994, 0.5955], ["C", 0.4972, 0.8327, 0.5974], ["C", 0.5002, 0.3369, 0.5942], ["C", 0.6672, 0.668, 0.595], ["C", 0.8321, 0.002, 0.595], ["C", 0.6648, 0.1692, 0.5939], ["C", 0.8351, 0.5018, 0.5955], ["C", 0.9997, 0.8366, 0.5949], ["C", 0.9974, 0.3357, 0.5948], ["Si", 0.1665, 0.6663, 0.5534], ["Si", 0.3334, 0.001, 0.5528], ["Si", 0.1665, 0.167, 0.5531], ["Si", 0.3327, 0.4999, 0.5532], ["Si", 0.499, 0.8327, 0.5538], ["Si", 0.5, 0.3339, 0.5526], ["Si", 0.6668, 0.6669, 0.553], ["Si", 0.8331, 0.0001, 0.553], ["Si", 0.6662, 0.167, 0.5524], ["Si", 0.834, 0.5003, 0.5531], ["Si", 0.9998, 0.834, 0.5529], ["Si", 0.9996, 0.3341, 0.5529], ["C", 0.1667, 0.5, 0.5388], ["C", 0.3333, 0.8333, 0.5388], ["C", 0.1667, 1.0, 0.5388], ["C", 0.3333, 0.3333, 0.5388], ["C", 0.5, 0.6667, 0.5388], ["C", 0.5, 0.1667, 0.5388], ["C", 0.6667, 0.5, 0.5388], ["C", 0.8333, 0.8333, 0.5388], ["C", 0.6667, 1.0, 0.5388], ["C", 0.8333, 0.3333, 0.5388], ["C", 0.0, 0.6667, 0.5388], ["C", 0.0, 0.1667, 0.5388], ["Si", 0.1667, 0.5, 0.4968], ["Si", 0.3333, 0.8333, 0.4968], ["Si", 0.1667, 1.0, 0.4968], ["Si", 0.3333, 0.3333, 0.4968], ["Si", 0.5, 0.6667, 0.4968], ["Si", 0.5, 0.1667, 0.4968], ["Si", 0.6667, 0.5, 0.4968], ["Si", 0.8333, 0.8333, 0.4968], ["Si", 0.6667, 1.0, 0.4968], ["Si", 0.8333, 0.3333, 0.4968], ["Si", 0.0, 0.6667, 0.4968], ["Si", 0.0, 0.1667, 0.4968], ["C", 0.1667, 0.6667, 0.4828], ["C", 0.3333, 0.0, 0.4828], ["C", 0.1667, 0.1667, 0.4828], ["C", 0.3333, 0.5, 0.4828], ["C", 0.5, 0.8333, 0.4828], ["C", 0.5, 0.3333, 0.4828], ["C", 0.6667, 0.6667, 0.4828], ["C", 0.8333, 0.0, 0.4828], ["C", 0.6667, 0.1667, 0.4828], ["C", 0.8333, 0.5, 0.4828], ["C", 0.0, 0.8333, 0.4828], ["C", 0.0, 0.3333, 0.4828], ["Si", 0.1667, 0.6667, 0.4408], ["Si", 0.3333, 0.0, 0.4408], ["Si", 0.1667, 0.1667, 0.4408], ["Si", 0.3333, 0.5, 0.4408], ["Si", 0.5, 0.8333, 0.4408], ["Si", 0.5, 0.3333, 0.4408], ["Si", 0.6667, 0.6667, 0.4408], ["Si", 0.8333, 0.0, 0.4408], ["Si", 0.6667, 0.1667, 0.4408], ["Si", 0.8333, 0.5, 0.4408], ["Si", 0.0, 0.8333, 0.4408], ["Si", 0.0, 0.3333, 0.4408], ["C", 1.0, 0.5, 0.427], ["C", 0.1667, 0.8333, 0.427], ["C", 0.0, 0.0, 0.427], ["C", 0.1667, 0.3333, 0.427], ["C", 0.3333, 0.6667, 0.427], ["C", 0.3333, 0.1667, 0.427], ["C", 0.5, 0.5, 0.427], ["C", 0.6667, 0.8333, 0.427], ["C", 0.5, 1.0, 0.427], ["C", 0.6667, 0.3333, 0.427], ["C", 0.8333, 0.6667, 0.427], ["C", 0.8333, 0.1667, 0.427], ["Si", 1.0, 0.5, 0.3849], ["Si", 0.1667, 0.8333, 0.3849], ["Si", 0.0, 0.0, 0.3849], ["Si", 0.1667, 0.3333, 0.3849], ["Si", 0.3333, 0.6667, 0.3849], ["Si", 0.3333, 0.1667, 0.3849], ["Si", 0.5, 0.5, 0.3849], ["Si", 0.6667, 0.8333, 0.3849], ["Si", 0.5, 1.0, 0.3849], ["Si", 0.6667, 0.3333, 0.3849], ["Si", 0.8333, 0.6667, 0.3849], ["Si", 0.8333, 0.1667, 0.3849], ["C", 0.1667, 0.6667, 0.3709], ["C", 0.3333, 0.0, 0.3709], ["C", 0.1667, 0.1667, 0.3709], ["C", 0.3333, 0.5, 0.3709], ["C", 0.5, 0.8333, 0.3709], ["C", 0.5, 0.3333, 0.3709], ["C", 0.6667, 0.6667, 0.3709], ["C", 0.8333, 0.0, 0.3709], ["C", 0.6667, 0.1667, 0.3709], ["C", 0.8333, 0.5, 0.3709], ["C", 0.0, 0.8333, 0.3709], ["C", 0.0, 0.3333, 0.3709], ["H", 0.1667, 0.6667, 0.3472], ["H", 0.3333, 0.0, 0.3472], ["H", 0.1667, 0.1667, 0.3472], ["H", 0.3333, 0.5, 0.3472], ["H", 0.5, 0.8333, 0.3472], ["H", 0.5, 0.3333, 0.3472], ["H", 0.6667, 0.6667, 0.3472], ["H", 0.8333, 0.0, 0.3472], ["H", 0.6667, 0.1667, 0.3472], ["H", 0.8333, 0.5, 0.3472], ["H", 0.0, 0.8333, 0.3472], ["H", 0.0, 0.3333, 0.3472], ["Si", 0.0011, 0.5005, 0.9989], ["Si", 0.1661, 0.8359, 0.0011], ["Si", 0.9986, 0.9992, 0.0016], ["Si", 0.1696, 0.3352, 0.9989], ["Si", 0.3361, 0.6654, 0.9993], ["Si", 0.3353, 0.1672, 0.0007], ["Si", 0.5008, 0.5002, 0.9994], ["Si", 0.6668, 0.8363, 0.9998], ["Si", 0.497, 0.9983, 0.0003], ["Si", 0.6721, 0.3348, 0.9977], ["Si", 0.8339, 0.6647, 0.0018], ["Si", 0.8362, 0.1668, 0.0004], ["C", 0.1688, 0.6679, 0.0127], ["C", 0.3337, 0.0006, 0.0148], ["C", 0.1673, 0.167, 0.0134], ["C", 0.3346, 0.4999, 0.0141], ["C", 0.4997, 0.8335, 0.0139], ["C", 0.5038, 0.3342, 0.0129], ["C", 0.667, 0.6681, 0.0133], ["C", 0.8332, 0.9998, 0.0147], ["C", 0.6666, 0.1658, 0.0127], ["C", 0.8345, 0.499, 0.0142], ["C", 0.9993, 0.8331, 0.0151], ["C", 0.0024, 0.3346, 0.0134], ["Si", 0.167, 0.6666, 0.0553], ["Si", 0.3336, 0.0001, 0.0563], ["Si", 0.1669, 0.1671, 0.0558], ["Si", 0.3333, 0.5, 0.0557], ["Si", 0.4998, 0.8333, 0.0558], ["Si", 0.5011, 0.3337, 0.0553], ["Si", 0.6663, 0.6669, 0.0556], ["Si", 0.8331, 0.9998, 0.0562], ["Si", 0.6666, 0.1667, 0.0553], ["Si", 0.8333, 0.4993, 0.0558], ["Si", 0.9999, 0.8332, 0.0565], ["Si", 0.0007, 0.3339, 0.0555], ["C", 0.1667, 0.5, 0.0698], ["C", 0.3333, 0.8333, 0.0698], ["C", 0.1667, 1.0, 0.0698], ["C", 0.3333, 0.3333, 0.0698], ["C", 0.5, 0.6667, 0.0698], ["C", 0.5, 0.1667, 0.0698], ["C", 0.6667, 0.5, 0.0698], ["C", 0.8333, 0.8333, 0.0698], ["C", 0.6667, 1.0, 0.0698], ["C", 0.8333, 0.3333, 0.0698], ["C", 0.0, 0.6667, 0.0698], ["C", 0.0, 0.1667, 0.0698], ["Si", 0.1667, 0.5, 0.1118], ["Si", 0.3333, 0.8333, 0.1118], ["Si", 0.1667, 1.0, 0.1118], ["Si", 0.3333, 0.3333, 0.1118], ["Si", 0.5, 0.6667, 0.1118], ["Si", 0.5, 0.1667, 0.1118], ["Si", 0.6667, 0.5, 0.1118], ["Si", 0.8333, 0.8333, 0.1118], ["Si", 0.6667, 1.0, 0.1118], ["Si", 0.8333, 0.3333, 0.1118], ["Si", 0.0, 0.6667, 0.1118], ["Si", 0.0, 0.1667, 0.1118], ["C", 0.1667, 0.6667, 0.1258], ["C", 0.3333, 0.0, 0.1258], ["C", 0.1667, 0.1667, 0.1258], ["C", 0.3333, 0.5, 0.1258], ["C", 0.5, 0.8333, 0.1258], ["C", 0.5, 0.3333, 0.1258], ["C", 0.6667, 0.6667, 0.1258], ["C", 0.8333, 0.0, 0.1258], ["C", 0.6667, 0.1667, 0.1258], ["C", 0.8333, 0.5, 0.1258], ["C", 0.0, 0.8333, 0.1258], ["C", 0.0, 0.3333, 0.1258], ["Si", 0.1667, 0.6667, 0.1678], ["Si", 0.3333, 0.0, 0.1678], ["Si", 0.1667, 0.1667, 0.1678], ["Si", 0.3333, 0.5, 0.1678], ["Si", 0.5, 0.8333, 0.1678], ["Si", 0.5, 0.3333, 0.1678], ["Si", 0.6667, 0.6667, 0.1678], ["Si", 0.8333, 0.0, 0.1678], ["Si", 0.6667, 0.1667, 0.1678], ["Si", 0.8333, 0.5, 0.1678], ["Si", 0.0, 0.8333, 0.1678], ["Si", 0.0, 0.3333, 0.1678], ["C", 1.0, 0.5, 0.1816], ["C", 0.1667, 0.8333, 0.1816], ["C", 0.0, 0.0, 0.1816], ["C", 0.1667, 0.3333, 0.1816], ["C", 0.3333, 0.6667, 0.1816], ["C", 0.3333, 0.1667, 0.1816], ["C", 0.5, 0.5, 0.1816], ["C", 0.6667, 0.8333, 0.1816], ["C", 0.5, 1.0, 0.1816], ["C", 0.6667, 0.3333, 0.1816], ["C", 0.8333, 0.6667, 0.1816], ["C", 0.8333, 0.1667, 0.1816], ["Si", 1.0, 0.5, 0.2237], ["Si", 0.1667, 0.8333, 0.2237], ["Si", 0.0, 0.0, 0.2237], ["Si", 0.1667, 0.3333, 0.2237], ["Si", 0.3333, 0.6667, 0.2237], ["Si", 0.3333, 0.1667, 0.2237], ["Si", 0.5, 0.5, 0.2237], ["Si", 0.6667, 0.8333, 0.2237], ["Si", 0.5, 1.0, 0.2237], ["Si", 0.6667, 0.3333, 0.2237], ["Si", 0.8333, 0.6667, 0.2237], ["Si", 0.8333, 0.1667, 0.2237], ["C", 0.1667, 0.6667, 0.2377], ["C", 0.3333, 0.0, 0.2377], ["C", 0.1667, 0.1667, 0.2377], ["C", 0.3333, 0.5, 0.2377], ["C", 0.5, 0.8333, 0.2377], ["C", 0.5, 0.3333, 0.2377], ["C", 0.6667, 0.6667, 0.2377], ["C", 0.8333, 0.0, 0.2377], ["C", 0.6667, 0.1667, 0.2377], ["C", 0.8333, 0.5, 0.2377], ["C", 0.0, 0.8333, 0.2377], ["C", 0.0, 0.3333, 0.2377], ["H", 0.1667, 0.6667, 0.2614], ["H", 0.3333, 0.0, 0.2614], ["H", 0.1667, 0.1667, 0.2614], ["H", 0.3333, 0.5, 0.2614], ["H", 0.5, 0.8333, 0.2614], ["H", 0.5, 0.3333, 0.2614], ["H", 0.6667, 0.6667, 0.2614], ["H", 0.8333, 0.0, 0.2614], ["H", 0.6667, 0.1667, 0.2614], ["H", 0.8333, 0.5, 0.2614], ["H", 0.0, 0.8333, 0.2614], ["H", 0.0, 0.3333, 0.2614], ["O", 0.8728, 0.5314, 0.7356], ["O", 0.0308, 0.3128, 0.7004], ["Ta", 0.0396, 0.3184, 0.8753], ["Zr", 0.7764, 0.7771, 0.678], ["O", 0.3034, 0.5718, 0.7149], ["Ta", 0.3566, 0.6479, 0.8692], ["O", 0.1855, 0.3408, 0.9629], ["O", 0.8546, 0.8616, 0.9178], ["O", 0.4512, 0.3587, 0.7266], ["O", 0.9886, 0.8058, 0.8639], ["O", 0.7789, 0.9738, 0.7615], ["Zr", 0.0995, 0.514, 0.7974], ["O", 0.9057, 0.3556, 0.898], ["O", 0.8131, 0.1737, 0.6441], ["O", 0.3874, 0.3369, 0.9052], ["O", 0.701, 0.4628, 0.9021], ["O", 0.5056, 0.0296, 0.6452], ["O", 0.6894, 0.5434, 0.6895], ["O", 0.9944, 0.0093, 0.6459], ["Zr", 0.0444, 0.993, 0.8408], ["O", 0.34, 0.8651, 0.6976], ["O", 0.4961, 0.8456, 0.8682], ["O", 0.354, 0.6664, 0.9629], ["O", 0.1383, 0.9815, 0.8053], ["O", 0.8459, 0.1577, 0.9645], ["Ta", 0.1803, 0.4872, 0.6776], ["O", 0.3032, 0.6267, 0.6477], ["Ta", 0.6594, 0.9226, 0.7275], ["Zr", 0.2483, 0.8923, 0.7869], ["Zr", 0.5175, 0.5138, 0.8065], ["O", 0.097, 0.5923, 0.701], ["O", 0.3397, 0.1563, 0.9643], ["O", 0.6812, 0.8294, 0.6458], ["Ta", 0.3453, 0.0279, 0.9355], ["O", 0.8471, 0.6706, 0.965], ["O", 0.4129, 0.9399, 0.8146], ["O", 0.5212, 0.4373, 0.8484], ["Zr", 0.3168, 0.9996, 0.6716], ["Zr", 0.8498, 0.5814, 0.7788], ["O", 0.4719, 0.1476, 0.9078], ["O", 0.0967, 0.4024, 0.7595], ["O", 0.1339, 0.3259, 0.6455], ["Zr", 0.8498, 0.4479, 0.9296], ["O", 0.6739, 0.996, 0.9156], ["Ta", 0.9779, 0.8218, 0.9393], ["Ta", 0.8452, 0.0327, 0.9335], ["O", 0.8102, 0.35, 0.6932], ["O", 0.848, 0.6722, 0.6451], ["Zr", 0.2585, 0.3629, 0.7396], ["O", 0.1765, 0.8471, 0.6444], ["Zr", 0.0418, 0.9326, 0.7299], ["O", 0.3744, 0.5734, 0.8349], ["O", 0.6639, 0.8535, 0.9634], ["O", 0.3782, 0.0871, 0.7662], ["Zr", 0.8968, 0.5694, 0.6823], ["Zr", 0.0742, 0.154, 0.6806], ["Ta", 0.1383, 0.8048, 0.8837], ["O", 0.9948, 0.4983, 0.963], ["Zr", 0.4877, 0.3742, 0.68], ["O", 0.0495, 0.6794, 0.8012], ["Ta", 0.5393, 0.3398, 0.8809], ["O", 0.4962, 0.4987, 0.9633], ["O", 0.212, 0.4606, 0.8929], ["O", 0.0489, 0.4066, 0.8387], ["O", 0.8944, 0.4156, 0.7844], ["O", 0.3247, 0.8496, 0.9149], ["O", 0.68, 0.0488, 0.6963], ["O", 0.1634, 0.8348, 0.7426], ["O", 0.5702, 0.7181, 0.7906], ["O", 0.3447, 0.1856, 0.6456], ["O", 0.8538, 0.9501, 0.8237], ["Ta", 0.7691, 0.8318, 0.7905], ["O", 0.9817, 0.9845, 0.9648], ["O", 0.348, 0.4076, 0.7803], ["O", 0.888, 0.7938, 0.7622], ["O", 0.0078, 0.5043, 0.6481], ["O", 0.4566, 0.6495, 0.9077], ["O", 0.0858, 0.1815, 0.8575], ["O", 0.4767, 0.8579, 0.7421], ["O", 0.9812, 0.1664, 0.9091], ["O", 0.1556, 0.9597, 0.9155], ["O", 0.4721, 0.9845, 0.9631], ["O", 0.184, 0.0481, 0.6941], ["O", 0.5106, 0.1895, 0.6928], ["Zr", 0.5381, 0.2535, 0.7492], ["Zr", 0.3439, 0.4506, 0.9328], ["O", 0.5862, 0.221, 0.8558], ["O", 0.279, 0.3583, 0.6891], ["O", 0.8952, 0.9766, 0.7027], ["O", 0.7018, 0.2082, 0.7462], ["Zr", 0.4942, 0.825, 0.933], ["Ta", 0.2719, 0.7315, 0.7287], ["Ta", 0.6784, 0.1874, 0.6707], ["O", 0.2666, 0.9802, 0.8628], ["O", 0.6939, 0.3414, 0.9618], ["O", 0.4976, 0.4981, 0.6449], ["O", 0.9965, 0.6766, 0.9156], ["Zr", 0.4653, 0.0104, 0.8539], ["O", 0.1191, 0.1511, 0.7375], ["O", 0.1584, 0.8572, 0.9651], ["O", 0.6625, 0.3353, 0.6447], ["Zr", 0.9021, 0.3581, 0.7371], ["O", 0.2548, 0.6911, 0.7718], ["O", 0.6336, 0.7538, 0.7112], ["O", 0.6226, 0.4195, 0.7804], ["O", 0.9535, 0.7701, 0.698], ["O", 0.1963, 0.6834, 0.8644], ["O", 0.756, 0.6577, 0.8096]]}, "structure_after_r2scan": {"lattice_angstrom": [[9.228, 5.328, 0.0], [-9.228, 5.328, 0.0], [0.0, 0.0, 45.028]], "sites_fractional": [["Si", 0.9996, 0.4999, 0.6104], ["Si", 0.1663, 0.8343, 0.6081], ["Si", 0.9986, 0.0008, 0.6087], ["Si", 0.1611, 0.3311, 0.6082], ["Si", 0.3275, 0.6596, 0.6106], ["Si", 0.3346, 0.1706, 0.6087], ["Si", 0.4988, 0.4994, 0.6088], ["Si", 0.6684, 0.8318, 0.6099], ["Si", 0.4997, 0.0029, 0.6079], ["Si", 0.6646, 0.3348, 0.608], ["Si", 0.8343, 0.6671, 0.6089], ["Si", 0.8304, 0.1671, 0.607], ["C", 0.1656, 0.6658, 0.5955], ["C", 0.333, 0.002, 0.5945], ["C", 0.166, 0.1671, 0.5951], ["C", 0.3307, 0.4978, 0.5952], ["C", 0.4976, 0.8309, 0.5974], ["C", 0.4995, 0.3345, 0.5942], ["C", 0.6666, 0.666, 0.595], ["C", 0.8317, 0.0, 0.5948], ["C", 0.6648, 0.1678, 0.5937], ["C", 0.8341, 0.5002, 0.5955], ["C", 0.9994, 0.8343, 0.5948], ["C", 0.9978, 0.3343, 0.5945], ["Si", 0.1664, 0.666, 0.5532], ["Si", 0.3333, 0.0007, 0.5527], ["Si", 0.1667, 0.1668, 0.5529], ["Si", 0.3327, 0.4996, 0.5531], ["Si", 0.4991, 0.8322, 0.5537], ["Si", 0.4999, 0.3334, 0.5526], ["Si", 0.6668, 0.6665, 0.5531], ["Si", 0.8329, 0.9996, 0.5529], ["Si", 0.6661, 0.167, 0.5523], ["Si", 0.8338, 0.5, 0.5531], ["Si", 0.9997, 0.8335, 0.5529], ["Si", 0.9996, 0.334, 0.5527], ["C", 0.1667, 0.5, 0.5388], ["C", 0.3333, 0.8333, 0.5388], ["C", 0.1667, 1.0, 0.5388], ["C", 0.3333, 0.3333, 0.5388], ["C", 0.5, 0.6667, 0.5388], ["C", 0.5, 0.1667, 0.5388], ["C", 0.6667, 0.5, 0.5388], ["C", 0.8333, 0.8333, 0.5388], ["C", 0.6667, 1.0, 0.5388], ["C", 0.8333, 0.3333, 0.5388], ["C", 0.0, 0.6667, 0.5388], ["C", 0.0, 0.1667, 0.5388], ["Si", 0.1667, 0.5, 0.4968], ["Si", 0.3333, 0.8333, 0.4968], ["Si", 0.1667, 1.0, 0.4968], ["Si", 0.3333, 0.3333, 0.4968], ["Si", 0.5, 0.6667, 0.4968], ["Si", 0.5, 0.1667, 0.4968], ["Si", 0.6667, 0.5, 0.4968], ["Si", 0.8333, 0.8333, 0.4968], ["Si", 0.6667, 1.0, 0.4968], ["Si", 0.8333, 0.3333, 0.4968], ["Si", 0.0, 0.6667, 0.4968], ["Si", 0.0, 0.1667, 0.4968], ["C", 0.1667, 0.6667, 0.4828], ["C", 0.3333, 0.0, 0.4828], ["C", 0.1667, 0.1667, 0.4828], ["C", 0.3333, 0.5, 0.4828], ["C", 0.5, 0.8333, 0.4828], ["C", 0.5, 0.3333, 0.4828], ["C", 0.6667, 0.6667, 0.4828], ["C", 0.8333, 0.0, 0.4828], ["C", 0.6667, 0.1667, 0.4828], ["C", 0.8333, 0.5, 0.4828], ["C", 0.0, 0.8333, 0.4828], ["C", 0.0, 0.3333, 0.4828], ["Si", 0.1667, 0.6667, 0.4408], ["Si", 0.3333, 0.0, 0.4408], ["Si", 0.1667, 0.1667, 0.4408], ["Si", 0.3333, 0.5, 0.4408], ["Si", 0.5, 0.8333, 0.4408], ["Si", 0.5, 0.3333, 0.4408], ["Si", 0.6667, 0.6667, 0.4408], ["Si", 0.8333, 0.0, 0.4408], ["Si", 0.6667, 0.1667, 0.4408], ["Si", 0.8333, 0.5, 0.4408], ["Si", 0.0, 0.8333, 0.4408], ["Si", 0.0, 0.3333, 0.4408], ["C", 1.0, 0.5, 0.427], ["C", 0.1667, 0.8333, 0.427], ["C", 0.0, 0.0, 0.427], ["C", 0.1667, 0.3333, 0.427], ["C", 0.3333, 0.6667, 0.427], ["C", 0.3333, 0.1667, 0.427], ["C", 0.5, 0.5, 0.427], ["C", 0.6667, 0.8333, 0.427], ["C", 0.5, 1.0, 0.427], ["C", 0.6667, 0.3333, 0.427], ["C", 0.8333, 0.6667, 0.427], ["C", 0.8333, 0.1667, 0.427], ["Si", 1.0, 0.5, 0.3849], ["Si", 0.1667, 0.8333, 0.3849], ["Si", 0.0, 0.0, 0.3849], ["Si", 0.1667, 0.3333, 0.3849], ["Si", 0.3333, 0.6667, 0.3849], ["Si", 0.3333, 0.1667, 0.3849], ["Si", 0.5, 0.5, 0.3849], ["Si", 0.6667, 0.8333, 0.3849], ["Si", 0.5, 1.0, 0.3849], ["Si", 0.6667, 0.3333, 0.3849], ["Si", 0.8333, 0.6667, 0.3849], ["Si", 0.8333, 0.1667, 0.3849], ["C", 0.1667, 0.6667, 0.3709], ["C", 0.3333, 0.0, 0.3709], ["C", 0.1667, 0.1667, 0.3709], ["C", 0.3333, 0.5, 0.3709], ["C", 0.5, 0.8333, 0.3709], ["C", 0.5, 0.3333, 0.3709], ["C", 0.6667, 0.6667, 0.3709], ["C", 0.8333, 0.0, 0.3709], ["C", 0.6667, 0.1667, 0.3709], ["C", 0.8333, 0.5, 0.3709], ["C", 0.0, 0.8333, 0.3709], ["C", 0.0, 0.3333, 0.3709], ["H", 0.1667, 0.6667, 0.3472], ["H", 0.3333, 0.0, 0.3472], ["H", 0.1667, 0.1667, 0.3472], ["H", 0.3333, 0.5, 0.3472], ["H", 0.5, 0.8333, 0.3472], ["H", 0.5, 0.3333, 0.3472], ["H", 0.6667, 0.6667, 0.3472], ["H", 0.8333, 0.0, 0.3472], ["H", 0.6667, 0.1667, 0.3472], ["H", 0.8333, 0.5, 0.3472], ["H", 0.0, 0.8333, 0.3472], ["H", 0.0, 0.3333, 0.3472], ["Si", 0.0011, 0.4999, 0.9989], ["Si", 0.1657, 0.8348, 0.0011], ["Si", 0.9983, 0.9983, 0.0013], ["Si", 0.1692, 0.3342, 0.9987], ["Si", 0.3354, 0.664, 0.9993], ["Si", 0.3346, 0.1665, 0.0006], ["Si", 0.5008, 0.4994, 0.9994], ["Si", 0.6669, 0.8355, 0.9999], ["Si", 0.4964, 0.9974, 0.0003], ["Si", 0.672, 0.3338, 0.9976], ["Si", 0.8332, 0.6634, 0.0017], ["Si", 0.8364, 0.1661, 1.0], ["C", 0.1686, 0.6673, 0.0126], ["C", 0.3332, 0.0, 0.0146], ["C", 0.1668, 0.166, 0.0132], ["C", 0.3343, 0.4989, 0.014], ["C", 0.4995, 0.8328, 0.0138], ["C", 0.5034, 0.3333, 0.0127], ["C", 0.6669, 0.6674, 0.0132], ["C", 0.8335, 0.9995, 0.0145], ["C", 0.6666, 0.1647, 0.0124], ["C", 0.8343, 0.4982, 0.014], ["C", 0.9989, 0.8322, 0.0149], ["C", 0.0021, 0.3339, 0.0131], ["Si", 0.167, 0.6665, 0.0554], ["Si", 0.3334, 0.9999, 0.0563], ["Si", 0.1666, 0.1668, 0.0557], ["Si", 0.3332, 0.4996, 0.0557], ["Si", 0.4998, 0.8331, 0.0558], ["Si", 0.501, 0.3334, 0.0553], ["Si", 0.6663, 0.6668, 0.0556], ["Si", 0.8331, 0.9998, 0.0561], ["Si", 0.6665, 0.1664, 0.0553], ["Si", 0.8332, 0.4991, 0.0558], ["Si", 0.9997, 0.8331, 0.0564], ["Si", 0.0006, 0.3336, 0.0554], ["C", 0.1667, 0.5, 0.0698], ["C", 0.3333, 0.8333, 0.0698], ["C", 0.1667, 1.0, 0.0698], ["C", 0.3333, 0.3333, 0.0698], ["C", 0.5, 0.6667, 0.0698], ["C", 0.5, 0.1667, 0.0698], ["C", 0.6667, 0.5, 0.0698], ["C", 0.8333, 0.8333, 0.0698], ["C", 0.6667, 1.0, 0.0698], ["C", 0.8333, 0.3333, 0.0698], ["C", 0.0, 0.6667, 0.0698], ["C", 0.0, 0.1667, 0.0698], ["Si", 0.1667, 0.5, 0.1118], ["Si", 0.3333, 0.8333, 0.1118], ["Si", 0.1667, 1.0, 0.1118], ["Si", 0.3333, 0.3333, 0.1118], ["Si", 0.5, 0.6667, 0.1118], ["Si", 0.5, 0.1667, 0.1118], ["Si", 0.6667, 0.5, 0.1118], ["Si", 0.8333, 0.8333, 0.1118], ["Si", 0.6667, 1.0, 0.1118], ["Si", 0.8333, 0.3333, 0.1118], ["Si", 0.0, 0.6667, 0.1118], ["Si", 0.0, 0.1667, 0.1118], ["C", 0.1667, 0.6667, 0.1258], ["C", 0.3333, 0.0, 0.1258], ["C", 0.1667, 0.1667, 0.1258], ["C", 0.3333, 0.5, 0.1258], ["C", 0.5, 0.8333, 0.1258], ["C", 0.5, 0.3333, 0.1258], ["C", 0.6667, 0.6667, 0.1258], ["C", 0.8333, 0.0, 0.1258], ["C", 0.6667, 0.1667, 0.1258], ["C", 0.8333, 0.5, 0.1258], ["C", 0.0, 0.8333, 0.1258], ["C", 0.0, 0.3333, 0.1258], ["Si", 0.1667, 0.6667, 0.1678], ["Si", 0.3333, 0.0, 0.1678], ["Si", 0.1667, 0.1667, 0.1678], ["Si", 0.3333, 0.5, 0.1678], ["Si", 0.5, 0.8333, 0.1678], ["Si", 0.5, 0.3333, 0.1678], ["Si", 0.6667, 0.6667, 0.1678], ["Si", 0.8333, 0.0, 0.1678], ["Si", 0.6667, 0.1667, 0.1678], ["Si", 0.8333, 0.5, 0.1678], ["Si", 0.0, 0.8333, 0.1678], ["Si", 0.0, 0.3333, 0.1678], ["C", 1.0, 0.5, 0.1816], ["C", 0.1667, 0.8333, 0.1816], ["C", 0.0, 0.0, 0.1816], ["C", 0.1667, 0.3333, 0.1816], ["C", 0.3333, 0.6667, 0.1816], ["C", 0.3333, 0.1667, 0.1816], ["C", 0.5, 0.5, 0.1816], ["C", 0.6667, 0.8333, 0.1816], ["C", 0.5, 1.0, 0.1816], ["C", 0.6667, 0.3333, 0.1816], ["C", 0.8333, 0.6667, 0.1816], ["C", 0.8333, 0.1667, 0.1816], ["Si", 1.0, 0.5, 0.2237], ["Si", 0.1667, 0.8333, 0.2237], ["Si", 0.0, 0.0, 0.2237], ["Si", 0.1667, 0.3333, 0.2237], ["Si", 0.3333, 0.6667, 0.2237], ["Si", 0.3333, 0.1667, 0.2237], ["Si", 0.5, 0.5, 0.2237], ["Si", 0.6667, 0.8333, 0.2237], ["Si", 0.5, 1.0, 0.2237], ["Si", 0.6667, 0.3333, 0.2237], ["Si", 0.8333, 0.6667, 0.2237], ["Si", 0.8333, 0.1667, 0.2237], ["C", 0.1667, 0.6667, 0.2377], ["C", 0.3333, 0.0, 0.2377], ["C", 0.1667, 0.1667, 0.2377], ["C", 0.3333, 0.5, 0.2377], ["C", 0.5, 0.8333, 0.2377], ["C", 0.5, 0.3333, 0.2377], ["C", 0.6667, 0.6667, 0.2377], ["C", 0.8333, 0.0, 0.2377], ["C", 0.6667, 0.1667, 0.2377], ["C", 0.8333, 0.5, 0.2377], ["C", 0.0, 0.8333, 0.2377], ["C", 0.0, 0.3333, 0.2377], ["H", 0.1667, 0.6667, 0.2614], ["H", 0.3333, 0.0, 0.2614], ["H", 0.1667, 0.1667, 0.2614], ["H", 0.3333, 0.5, 0.2614], ["H", 0.5, 0.8333, 0.2614], ["H", 0.5, 0.3333, 0.2614], ["H", 0.6667, 0.6667, 0.2614], ["H", 0.8333, 0.0, 0.2614], ["H", 0.6667, 0.1667, 0.2614], ["H", 0.8333, 0.5, 0.2614], ["H", 0.0, 0.8333, 0.2614], ["H", 0.0, 0.3333, 0.2614], ["O", 0.8651, 0.5149, 0.7344], ["O", 0.0313, 0.305, 0.699], ["Ta", 0.0436, 0.3127, 0.8747], ["Zr", 0.7712, 0.7744, 0.6792], ["O", 0.3055, 0.5668, 0.7134], ["Ta", 0.3629, 0.6448, 0.869], ["O", 0.1848, 0.339, 0.9626], ["O", 0.8526, 0.8566, 0.9174], ["O", 0.4529, 0.3452, 0.7257], ["O", 0.9893, 0.7954, 0.862], ["O", 0.7845, 0.969, 0.7627], ["Zr", 0.0977, 0.5021, 0.7961], ["O", 0.9129, 0.3549, 0.8978], ["O", 0.8148, 0.1716, 0.6432], ["O", 0.395, 0.3437, 0.9047], ["O", 0.7073, 0.457, 0.9011], ["O", 0.506, 0.0273, 0.6446], ["O", 0.6853, 0.54, 0.6895], ["O", 0.9975, 0.0081, 0.645], ["Zr", 0.0631, 0.9913, 0.8403], ["O", 0.3447, 0.851, 0.6957], ["O", 0.5046, 0.84, 0.8663], ["O", 0.3523, 0.663, 0.9629], ["O", 0.1438, 0.9723, 0.8032], ["O", 0.847, 0.1575, 0.9638], ["Ta", 0.1803, 0.4811, 0.6766], ["O", 0.3015, 0.6222, 0.6472], ["Ta", 0.6567, 0.9359, 0.7303], ["Zr", 0.2552, 0.8845, 0.7855], ["Zr", 0.5216, 0.5066, 0.8061], ["O", 0.0942, 0.5831, 0.7009], ["O", 0.3365, 0.1544, 0.9639], ["O", 0.6824, 0.8256, 0.6458], ["Ta", 0.34, 0.0227, 0.9359], ["O", 0.8452, 0.6665, 0.9648], ["O", 0.4117, 0.9351, 0.8152], ["O", 0.5241, 0.4209, 0.8471], ["Zr", 0.3185, 0.991, 0.6717], ["Zr", 0.8487, 0.5687, 0.7776], ["O", 0.4638, 0.1443, 0.908], ["O", 0.0993, 0.3938, 0.7577], ["O", 0.1368, 0.3224, 0.6449], ["Zr", 0.8522, 0.442, 0.9298], ["O", 0.6725, 0.9906, 0.9152], ["Ta", 0.9752, 0.817, 0.9392], ["Ta", 0.8437, 0.0283, 0.9334], ["O", 0.8104, 0.3434, 0.6924], ["O", 0.845, 0.669, 0.6453], ["Zr", 0.2641, 0.356, 0.7389], ["O", 0.1777, 0.844, 0.6441], ["Zr", 0.0414, 0.9276, 0.7297], ["O", 0.3855, 0.5661, 0.8358], ["O", 0.665, 0.8527, 0.9633], ["O", 0.3861, 0.0781, 0.7643], ["Zr", 0.8923, 0.5635, 0.6816], ["Zr", 0.0802, 0.1479, 0.6794], ["Ta", 0.1356, 0.7965, 0.8833], ["O", 0.9975, 0.4994, 0.9628], ["Zr", 0.4889, 0.3667, 0.6786], ["O", 0.049, 0.6657, 0.7994], ["Ta", 0.542, 0.3334, 0.8812], ["O", 0.4982, 0.4989, 0.9632], ["O", 0.2146, 0.4567, 0.8922], ["O", 0.0522, 0.4011, 0.8382], ["O", 0.8936, 0.4015, 0.7823], ["O", 0.3299, 0.851, 0.9134], ["O", 0.679, 0.0359, 0.694], ["O", 0.1655, 0.828, 0.7411], ["O", 0.576, 0.713, 0.791], ["O", 0.3426, 0.1784, 0.6456], ["O", 0.8687, 0.9393, 0.8236], ["Ta", 0.7757, 0.8246, 0.7905], ["O", 0.9812, 0.9823, 0.9642], ["O", 0.3547, 0.4062, 0.7792], ["O", 0.8891, 0.7835, 0.7616], ["O", 0.0054, 0.5008, 0.6475], ["O", 0.4572, 0.6498, 0.9083], ["O", 0.0944, 0.1791, 0.8568], ["O", 0.4711, 0.863, 0.7436], ["O", 0.9779, 0.1576, 0.9079], ["O", 0.1528, 0.9528, 0.9148], ["O", 0.4693, 0.981, 0.963], ["O", 0.1854, 0.0386, 0.6939], ["O", 0.5125, 0.1802, 0.6927], ["Zr", 0.545, 0.2425, 0.7471], ["Zr", 0.3456, 0.4502, 0.9333], ["O", 0.5874, 0.208, 0.8573], ["O", 0.2817, 0.3521, 0.6886], ["O", 0.9067, 0.9766, 0.7021], ["O", 0.707, 0.18, 0.7433], ["Zr", 0.4934, 0.8228, 0.9338], ["Ta", 0.2701, 0.7229, 0.7277], ["Ta", 0.6799, 0.179, 0.6701], ["O", 0.2606, 0.9772, 0.8624], ["O", 0.6939, 0.3388, 0.9615], ["O", 0.4951, 0.4922, 0.6447], ["O", 0.9951, 0.6725, 0.9152], ["Zr", 0.4607, 0.9994, 0.8551], ["O", 0.127, 0.1459, 0.7378], ["O", 0.1583, 0.855, 0.9647], ["O", 0.6601, 0.3319, 0.6449], ["Zr", 0.907, 0.3482, 0.7353], ["O", 0.2541, 0.6794, 0.7707], ["O", 0.6384, 0.7701, 0.7131], ["O", 0.6232, 0.4051, 0.7785], ["O", 0.9488, 0.7617, 0.6982], ["O", 0.2052, 0.6854, 0.8636], ["O", 0.7558, 0.6431, 0.8082]]}, "definitions": "The barrier for holes is the channel's valence edge less the insulator's, and that for electrons is the insulator's conduction edge less the channel's. By our own rule, the glass's valence edge passes over one filled level for every 20 anions, which in oxides usually puts it 0.2 to 0.7 eV under the highest, and with nitrogen can put it further. Its conduction edge passes over up to as many empty levels that are spread over fewer than ten atoms.", "run_times": ["r²SCAN and HSE06 on the channel's crystal (8 atoms): 8 s on 16 vCPUs (Intel Xeon).", "melt, quench and vibrations of the glass with PET-MAD, 6 runs (96 atoms): 2,016 to 2,925 s each on 4 vCPUs (AMD EPYC).", "r²SCAN relaxation of the glass in the DFT code, 6 runs (96 atoms): 234 to 653 s each on 16 vCPUs (AMD EPYC, Intel Xeon).", "levels of the glass in the DFT code, once with HSE06 and twice with dielectric-dependent PBE0, 6 runs (96 atoms): 194 to 673 s each on 16 vCPUs (AMD EPYC, Intel Xeon).", "melt and quench of the insulator on the channel with PET-MAD, 10 runs (276 atoms): 805 to 3,908 s each on 16 vCPUs (AMD EPYC, Intel Xeon).", "r²SCAN relaxation of the stack in the DFT code, 10 runs (372 atoms): 192 to 626 s each on 16 vCPUs (AMD EPYC, Intel Xeon)."]}